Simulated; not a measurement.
{"formula": "CuAu2Zn6", "space_group": "C2/m", "property": "optical response and colour of a metal", "method": {"name": "r²SCAN", "program": "dft", "known_error": "In our tests on 21 metals, its reflectance near 633 nm missed the measured one by 4 percentage points in the median, but by 19 to 28 in copper, TiN and AuAl₂, and in an earlier test by 38 in VN."}, "notes": ["The spectrum is that of independent particles, without local fields or spin–orbit coupling. The free electrons' damping isn't calculated, but taken as 0.1 eV. The transitions between bands are smeared by 0.1 eV, and their lifetimes, which would smooth peaks and dips, are left out.", "A reflectance is a flat surface's at normal incidence, and the colour is that of its mirror reflection in daylight. They and ε are means over polarisations. The film is free-standing and has that mean ε, and the sunlight is AM1.5G. The sphere is far smaller than the wavelength, and a value for a range is a mean over photon energy.", "r²SCAN puts the filled d bands of Au too high, so any transitions from them begin too low, in a true metal by some tenths of an eV.", "The lowest plasmon is taken as the first energy at which ε₁ rises through zero with an ε₂ under 2, or under 5 if that zero is sharp. The strongest peak of energy loss can lie far higher. Over 8 eV ε₁ often grazes zero, so the plasmon can be many eV wide, and another zero could have counted. Its energy hasn't been tested against measurement."], "structure": {"cell": {"a": 8.573, "b": 3.837, "c": 8.238, "beta": 107.21}, "sites": [["Cu", "2a", 0, 0, 0], ["Au", "4i", 0.3262, 0, 0.7766], ["Zn", "4i", 0.0029, 0, 0.331], ["Zn", "4i", 0.338, 0, 0.1049], ["Zn", "4i", 0.339, 0, 0.4468]], "relaxed_in": "r²SCAN", "starting_structure": "a calculated one from the Alexandria database"}, "values": {"unscreened_plasma_energy_of_free_electrons_eV": 7.93, "least_unscreened_plasma_energy_over_polarisations_eV": 7.3, "polarisation_of_plasmon_and_onset": "in the direction in which the crystal conducts best", "lowest_plasmon_eV": 11.51, "interband_onset_eV": null, "reflectance_percent": {"450 nm": 72, "550 nm": 77, "633 nm": 77, "650 nm": 77}, "permittivity_at_633_nm": {"ε1": -23, "ε2": 21}, "interband_ε2": {"0.5 eV": 83, "0.75 eV": 41, "1 eV": 35, "1.25 eV": 32, "1.5 eV": 27, "2 eV": 19, "3 eV": 8.7, "5 eV": 3.9}, "plasmonic_quality_−ε1/ε2_at_633_nm": 1.1, "colour_CIELAB": {"L*": 90, "a*": -1, "b*": 4, "C*": 4}, "sunlight_absorbed_by_an_opaque_piece_percent": 20, "daylight_through_a_10_nm_film_percent": 20, "width_of_hyperbolic_range_eV": 0.0, "absorption_of_a_small_sphere_in_water_um2_per_um3": {"400 to 700 nm": 12, "700 to 1350 nm": 2.4}, "mean_interband_ε2_from_800_to_2500_nm": 39}, "ground_state": {"method": "r²SCAN", "program": "dft", "energy_above_hull_meV_per_atom": 39, "magnetic_order": "none"}, "notes_on_the_results": {"notes": ["The free electrons' plasma energy is 7.93 eV (8.4 perpendicular to the ab plane, 8.0 along b and 7.3 along a). The plasmon is given for light polarised in the direction in which the crystal conducts best. With the transitions between bands, the lowest plasmon lies at 11.51 eV, where that polarisation's ε₁ rises through zero and ε₂, with the free electrons' part, is 1.6.", "For light polarised in the direction in which the crystal conducts best, the ε₂ of the transitions between bands is already over 1 at 0.3 eV, the lowest energy that is looked at, so no onset is given. A clear window, in which it stays under 1 just above the plasmon, is looked for only where the plasmon lies under 5 eV.", "At 633 nm, depending on the polarisation, the reflectance runs from 76 to 79%, a contrast of 3 points.", "The absorption of a small sphere of it in water has no strong, clear peak between 0.5 and 5 eV, but rises to 134 μm² per μm³ by 5 eV. The sphere's plasmon needs ε₁ near −3.5 and a small ε₂."]}, "run_times": {"this_property": ["r²SCAN single point with independent-particle optics (9 atoms, 576 k-points, 144-point k-mesh for the optics, 107 bands, k·p interpolation between the k-points): 40 s on 16 vCPUs (AMD EPYC)."]}}